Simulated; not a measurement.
{"formula": "Tl2SiS3", "space_group": "P-1", "property": "point defect", "of": {"defect": "Cr on Si's site"}, "method": {"name": "r²SCAN+rVV10 supercell at one k-point, searched from several starting structures in PBEsol, corrected for its size, and set against HSE06's band edges", "program": "VASP 6.6.1, with our DFT code for the band edges and the permittivity, and pydefect 0.10.1 for the correction", "known_error": "Twenty-nine levels of Ti to Cu, nearly all in tetrahedral semiconductors, were 0.2 eV from measured ones on average, but both in gaps of over 3.5 eV were 0.8 too high; formation energies were 0.5 eV off for Schottky and Frenkel pairs, nearly all in halides, and a like calculation of neutral oxygen vacancies was 0.8 eV off."}, "notes": ["Charges from +2 to −4 were calculated, in a supercell of 48 atoms whose images lie 10.7 Å apart. There, at one mean-value k-point, away from Γ, VASP relaxed 40 defect structures with PBEsol, and then, with r²SCAN+rVV10, the best at each charge that the defect held. A relaxation stops, often at its first step in the second functional, once it is predicted to gain under 4 meV more in the first or 8 meV in the second, and that gain is counted. One that runs out of steps may have up to 50 meV left. The size correction (after Kumagai and Oba) uses a static permittivity of 12 to 22 by axis.", "Only the nearest neighbours are listed, so longer bonds may be left out.", "The remaining notes are on the crystal's structure and ground state.", "The gap in r²SCAN+rVV10 is typically 20 to 30% too narrow, by our tests.", "With spin–orbit coupling a gap in r²SCAN+rVV10 is usually too narrow, so it needn't be nearer the real one than the gap without."], "caution": "Some of these results are doubtful; see the notes after them.", "values": {"stable_charges": null, "transition_levels": null, "formation_energy_with_fermi_level_at_valence_band_top_eV": null, "formation_energy_with_fermi_level_in_mid_gap_eV": null}, "structure": {"cell": {"a": 6.549, "b": 6.681, "c": 8.328, "alpha": 68.2, "beta": 90.86, "gamma": 68.52}, "sites": [["Tl", "2i", 0.0592, 0.1115, 0.1713], ["Tl", "2i", 0.3112, 0.2574, 0.6098], ["Si", "2i", 0.4538, 0.4318, 0.1789], ["S", "2i", 0.1277, 0.5076, 0.2269], ["S", "2i", 0.2996, 0.7474, 0.5977], ["S", "2i", 0.479, 0.7511, 0.9962]], "relaxed_in": "r²SCAN+rVV10", "starting_structure": "a calculated one from the Materials Project"}, "ground_state": {"method": "r²SCAN+rVV10", "program": "our DFT code", "energy_above_hull_meV_per_atom": 0, "magnetic_order": "none"}, "notes_on_the_results": {"notes": ["The band edges are HSE06's, by our DFT code, 2.6 eV apart. Aligned by the mean electrostatic potential, HSE06's valence-band top lies 0.21 eV below r²SCAN+rVV10's, and its conduction-band bottom 0.18 eV above r²SCAN+rVV10's, whose gap is 2.25 eV with the supercell's settings. These values leave out spin–orbit coupling, which narrows the ground state's gap by 0.13 eV. Unless it is said below, a deep level stays put while those edges move, so its depth changes by that edge's shift.", "The defect's levels aren't settled, since at a charge of −4 a run didn't finish or didn't settle.", "The study goes on without counting those runs of the defect, so none of the numbers below is settled. As the Fermi level rises through the gap, the defect's charge goes from +1 to 0, then −1, then −2, then −3. (+1/0) lies 0.45 eV above the valence-band top and 2.19 eV below the conduction-band bottom. (0/−1) lies 1.52 eV above the valence-band top and 1.12 eV below the conduction-band bottom. (−1/−2) lies 1.83 eV above the valence-band top and 0.81 eV below the conduction-band bottom. (−2/−3) lies 2.48 eV above the valence-band top and 0.16 eV below the conduction-band bottom.", "At a charge of +1, with one unpaired electron and 75% of the atoms' spin on one Cr, it has 4 S at 2.07 to 2.21 Å, where Si had 4 S at 2.08 to 2.18 Å. At a charge of 0, with two unpaired electrons and 89% of the atoms' spin on one Cr, it has 4 S at 2.14 to 2.25 Å, where Si had 4 S at 2.08 to 2.18 Å. At a charge of −1, with three unpaired electrons and 93% of the atoms' spin on one Cr, it has 4 S at 2.24 to 2.31 Å, where Si had 4 S at 2.08 to 2.18 Å. At a charge of −2, with four unpaired electrons and 95% of the atoms' spin on one Cr, it has 4 S at 2.32 to 2.40 Å, where Si had 4 S at 2.08 to 2.18 Å. At a charge of −3, with five unpaired electrons and 93% of the atoms' spin on one Cr, it has 4 S at 2.39 to 2.49 Å, where Si had 4 S at 2.08 to 2.18 Å.", "Formation energy, not settled: 0.91 eV with the Fermi level in mid-gap (0.45 eV at the valence-band top and −1.19 eV at the conduction-band bottom), under the conditions of growth that favour the defect most, with chemical potentials, counted from the elements at 0 K, of −2.75 eV for Cr and −2.66 eV for Si, in equilibrium with elemental S, solid Tl₄SiS₄ from the Materials Project and solid TlCr₃S₅ from the Materials Project. Where the energy is below zero, the defect would form until it had moved the Fermi level.", "At a charge of −1 the defect can capture a hole from the valence-band top, which frees 1.52 eV. Its luminescence isn't settled, since its levels aren't, so these numbers are only for information. The atoms then move, by 5.8 amu^½ Å in mass-weighted distance, and give 0.52 eV to phonons, so the emission peaks at 1.01 eV. Of that relaxation, 0.18 eV is the correction for the cell's size, mostly for the ions' polarisation beyond it. The motion and its forces are only those within the cell. By the forces that set off that motion, the phonons' mean energy is 31 meV, and so the Huang–Rhys factor is 17. That makes the band 0.30 eV wide at half its height in the cold, and 0.41 eV at 300 K. The two states' parabolas cross 0.49 eV up, which is the classical barrier to capture without light. Any error in HSE06's gap passes into these energies.", "At a charge of −4 at least one starting structure didn't settle, or rearranged the whole cell, and is left out. Where Cr has a partly filled d or f shell, its levels are less sure, since r²SCAN misplaces such a shell. That near the conduction-band bottom, and at so high a charge, (−2/−3) may not lie in the gap at all, given the error of the correction for the cell's size.", "The remaining notes are on the crystal's structure and ground state.", "Learned potentials relaxed some other structures of this formula and put them higher, and DFT didn't calculate them, so one may still be lower."]}, "run_times": {"this_property": ["Our DFT code, r²SCAN single point (12 atoms, 36 k-points): 9 s on 4 vCPUs (AMD EPYC).", "Our DFT code, r²SCAN single point (12 atoms, 120 k-points): 8 s on 16 vCPUs (AMD EPYC).", "Our DFT code, r²SCAN single point with band energies, 2 runs (12 atoms, 36 k-points): 6 s (bands at 53 k-points) and 10 s (bands at 102 k-points) on 16 vCPUs (AMD EPYC).", "Our DFT code, r²SCAN single point with band energies, 2 runs (12 atoms, 36 k-points): 12 s (bands at 15 k-points) and 16 s (bands at 30 k-points) on 4 vCPUs (AMD EPYC).", "Our DFT code, HSE06 single point with band energies (12 atoms, 36 k-points, bands at 4 k-points): 2.4 min on 16 vCPUs (AMD EPYC).", "Our DFT code, r²SCAN single point with band energies (12 atoms, 60 k-points, bands at 4 k-points): 11 s on 4 vCPUs (AMD EPYC).", "Our DFT code, r²SCAN DFPT Γ-point phonons, permittivity and Born charges with their ground state (12 atoms, 48 k-points, further k-points of its own for the field's response): 44 s on 16 vCPUs (AMD EPYC).", "Our DFT code, r²SCAN DFPT Γ-point phonons with their ground state (12 atoms, 210 k-points): 83 s on 16 vCPUs (AMD EPYC).", "pydefect, finite-size charge corrections, 39 runs: 2 to 4 s each on 4 vCPUs (AMD EPYC), summing to 1.7 min.", "Its runs, timed or not, include those on the perfect crystal, and any on an element, but not those behind its hull of competing phases."]}}